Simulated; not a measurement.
{"formula": "Ag3BiS3", "space_group": "R3c", "property": "piezoelectric response", "method": {"name": "r²SCAN, from the Berry phases and stresses of strained cells, the Born charges and the vibrations at Γ, at 0 K", "program": "dft", "known_error": "In our tests of r²SCAN on three crystals like wurtzite, d₃₃ was 2 to 20% from the measured one, and a soft crystal's coefficients, or those whose electrons' and atoms' parts largely cancel, can be much further off."}, "notes": ["The coefficients are the independent ones of one domain, in Voigt's notation, with x along a and y in the plane of a and b. e is for a held strain, and d for a free crystal. Both change sign in the inverted crystal.", "The values leave out spin–orbit coupling.", "The remaining notes are on the crystal's structure and ground state.", "r²SCAN puts Cu's and Ag's filled d levels too high, so such a compound's gap is typically 0.6 to 1.1 eV too narrow, and can close.", "With spin–orbit coupling a gap in r²SCAN is usually too narrow, so it needn't be nearer the real one than the gap without."], "caution": "Some of these results are doubtful; see the notes after them.", "values": {"largest_longitudinal_e_C_per_m2": 0.83, "largest_longitudinal_d_pC_per_N": 42.5, "largest_shear_d_pC_per_N": 48.1, "size_of_hydrostatic_d_pC_per_N": 22.5, "largest_longitudinal_g_mV_m_per_N": 287, "largest_thickness_coupling_k2_percent": 15.2, "largest_shear_thickness_coupling_k2_percent": 11.6, "largest_clamped_film_e31f_C_per_m2": 0.54, "largest_harvesting_figure_GPa": null, "e_C_per_m2": {"e15": -0.27, "e22": -0.33, "e31": -0.31, "e33": -0.83}, "d_pC_per_N": {"d15": -24.3, "d22": -15.3, "d31": 10.0, "d33": -42.5}, "elastic_constants_GPa": {"C11": 52.4, "C12": 30.3, "C13": 26.8, "C33": 32.0, "C44": 11.7, "C14": 0.3}}, "structure": {"cell": {"a": 11.272, "c": 8.706}, "sites": [["Ag", "18b", 0.0329, 0.4004, 0], ["Bi", "6a", 0, 0, 0.1533], ["S", "18b", 0.2253, 0.1202, 0.4959]], "relaxed_in": "r²SCAN", "starting_structure": "a calculated one, made by putting other elements into a structure from the Materials Project or the Crystallography Open Database and relaxing it with the learned potential PET-OMat"}, "ground_state": {"method": "r²SCAN", "program": "dft", "energy_above_hull_meV_per_atom": 16, "magnetic_order": "none"}, "notes_on_the_results": {"notes": ["The longitudinal e is largest in size along c, at −0.83 C/m². Of that, −0.16 comes from the electrons with the atoms held, and −0.67 from the atoms' shifts, to which the vibration at 90 cm⁻¹ (44% Ag, 41% Bi and 15% S, by kinetic energy) gives −0.36.", "A plate's most nearly longitudinal thickness vibration has a coupling k² of up to 15.2%, with the plate's normal along c. Along it, the static permittivity with the cell held is 13.5, and the stiffness against stretching is 32 GPa. A shear thickness vibration's k² is up to 11.6%, with the normal along (x, y, z) = (0.00, −0.74, 0.67). Its motion is along (x, y, z) = (0.00, 0.60, 0.80), with an e of 0.35 C/m² in size and a stiffness at zero field of 7.2 GPa. The static permittivity along that normal is 15.0.", "In a film that its substrate holds in the plane, the transverse coefficient e₃₁,f, which is the charge on its faces for a stretch in the plane, is up to 0.54 C/m² in size, with the film's normal along (x, y, z) = (0.00, 0.98, 0.18). With that normal, e₃₁,f is +0.54 C/m² for a stretch along (x, y, z) = (1.00, 0.00, 0.00), against +0.12 for one across that. Of the +0.54, −0.73 comes from the electrons with the atoms held, and +1.27 from the atoms' shifts. Its square over the permittivity is too unsure to count as a result, since a small error in the forces would change that by more than a quarter.", "In size, the largest longitudinal d is 42.5 pC/N, along c. The largest voltage coefficient g of a plate with electrodes on its faces, which is d over the free crystal's permittivity, both along its normal, is 287 mV m/N, along c. The largest shear coefficient of any cut is 48.1 pC/N in size, with the field along (x, y, z) = (0.00, −0.74, 0.67), and the shear in a plane that contains the field. The hydrostatic coefficient, which is the polarisation that an equal pressure on all sides gives, is 22.5 pC/N in size. For a field along the polar axis, in whichever sense gives the larger result, the least of the three principal strain coefficients is −10.0 pC/N.", "Those oversensitive figures came out as follows: e₃₁,f²/ε 2.0 GPa.", "The lowest vibration at Γ, at 20 cm⁻¹, is too near zero to tell whether the crystal would distort.", "The remaining notes are on the crystal's structure and ground state.", "The crystal's relaxation moved far from the starting structure.", "Another structure of this formula, one built by analogy with a form of Ag₃SbS₃, in space group P2_1/c, lies 11 meV per atom below the crystal."]}, "run_times": {"this_property": ["r²SCAN DFPT Γ-point phonons, permittivity and Born charges with their ground state (14 atoms, 54 k-points, further k-points of its own for the field's response): 65 s on 16 vCPUs (AMD EPYC).", "r²SCAN DFPT Γ-point phonons with their ground state (14 atoms, 6×6×6 k-mesh): 1.8 min on 16 vCPUs (AMD EPYC).", "r²SCAN single point with Berry-phase polarisation, 5 runs (14 atoms, 5×5×5 k-mesh): 27 to 45 s each on 4 vCPUs (AMD EPYC), summing to 3.4 min.", "Together these used 59 vCPU-minutes."]}}